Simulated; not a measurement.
{"formula": "C13H16FN5O2S2", "space_group": "P-1", "property": "effective masses", "method": {"name": "r²SCAN+rVV10 without spin–orbit coupling or phonons, as the bare bands' conductivity masses, averaged over each edge's carriers at 300 K", "program": "The DFT code and BoltzTraP2 26.3.1"}, "notes": ["A carrier's mass is the harmonic mean over directions.", "The distance to the next band is the least at one k-point, among the states within 0.1 eV of the edge.", "A density-of-states mass gives the effective density of states at 300 K, and can lie under the conductivity mass where a band isn't parabolic.", "Values are capped at 50 mₑ. A heavier mass is only rough, and the interpolation's noise can make it far too light.", "Coordinates of k are in the reciprocal axes of the conventional cell.", "The remaining notes are on the crystal's structure and ground state.", "In a crystal of molecules, the gap in r²SCAN+rVV10 was typically 35 to 45% narrower than by G₀W₀ in our tests."], "caution": "Some of these results are doubtful; see the notes after them.", "values": {"electron_mass_mₑ": 17, "electron_masses_by_direction_mₑ": {"at 13° from [01−1]": 11, "at 10° from [111]": 22, "at 7° from a": 27}, "electron_density_of_states_mass_mₑ": 11, "effective_density_of_conduction_states_at_300_K_per_cm3": 9.7e+20, "conduction_bottom_at": "Γ", "distance_to_the_next_conduction_band_eV": 0.0, "hole_mass_mₑ": 24, "hole_masses_by_direction_mₑ": {"at 17° from the normal to the bc plane": 12, "at 3° from b": 27, "at 2° from the normal to the ab plane": "over 50"}, "hole_density_of_states_mass_mₑ": 14, "effective_density_of_valence_states_at_300_K_per_cm3": 1.3e+21, "valence_top_at": "zone-boundary point k = (0.5, 0, 0)", "distance_to_the_next_valence_band_eV": 0.0}, "structure": {"cell": {"a": 8.727, "b": 9.851, "c": 9.826, "alpha": 91.05, "beta": 105.74, "gamma": 111.91}, "sites": [["C", "2i", -0.0067, 0.2466, 0.2891], ["C", "2i", 0.061, 0.288, 0.4501], ["C", "2i", 0.252, 0.6859, 0.7917], ["C", "2i", 0.281, 0.0572, 0.7262], ["C", "2i", 0.2707, 0.731, 0.1613], ["C", "2i", 0.2953, 0.9489, 0.8317], ["C", "2i", 0.2816, 0.8216, 0.277], ["C", "2i", 0.3126, 0.6091, 0.1846], ["C", "2i", 0.3332, 0.7925, 0.4162], ["C", "2i", 0.3625, 0.5815, 0.3241], ["C", "2i", 0.3737, 0.6699, 0.4406], ["C", "2i", 0.4091, 0.2006, 0.1494], ["C", "2i", 0.4204, 0.6849, 0.8398], ["H", "2i", -0.0028, 0.196, 0.5024], ["H", "2i", 0.0189, 0.1521, 0.2591], ["H", "2i", 0.0387, 0.3838, 0.4829], ["H", "2i", 0.0579, 0.337, 0.2345], ["H", "2i", 0.1467, 0.0418, 0.6759], ["H", "2i", 0.153, 0.1384, 0.0387], ["H", "2i", 0.1999, 0.3144, 0.4868], ["H", "2i", 0.2273, 0.755, 0.0539], ["H", "2i", 0.2435, 0.9658, 0.9177], ["H", "2i", 0.3381, 0.0472, 0.6427], ["H", "2i", 0.2936, 0.2941, -0.0086], ["H", "2i", 0.3075, 0.5358, 0.0986], ["H", "2i", 0.349, 0.1695, 0.7824], ["H", "2i", 0.3413, 0.864, 0.5051], ["H", "2i", 0.4294, 0.964, 0.878], ["H", "2i", 0.4139, 0.6437, 0.5473], ["O", "2i", 0.0875, 0.9336, 0.1111], ["O", "2i", 0.1887, 0.0176, 0.3703], ["N", "2i", 0.1942, 0.7939, 0.7669], ["N", "2i", 0.2732, 0.4435, 0.8394], ["N", "2i", 0.2744, 0.216, 0.0581], ["N", "2i", 0.4048, 0.0986, 0.2351], ["N", "2i", 0.4201, 0.5505, 0.8662], ["S", "2i", 0.1089, 0.5043, 0.7795], ["S", "2i", 0.226, 0.9748, 0.2457], ["F", "2i", 0.399, 0.4613, 0.3469]], "relaxed_in": "r²SCAN+rVV10", "starting_structure": "a measured one from the Crystallography Open Database"}, "ground_state": {"method": "r²SCAN+rVV10", "program": "dft", "energy_above_hull_meV_per_atom": 274, "magnetic_order": "none"}, "notes_on_the_results": {"notes": ["Holes, whose edge lies at the zone-boundary point k = (0.5, 0, 0): 12.1 mₑ at 17° from the normal to the bc plane, 27.3 at 3° from b and 240 at 2° from the normal to the ab plane, with a harmonic mean of 24.4. Their density-of-states mass, with all bands and valleys, is 13.6 mₑ. At the edge's own wavevector, the next band lies 0.07 eV lower. Among the states within 0.1 eV of the edge, that vertical distance falls to zero.", "HSE06 puts the conduction bottom at zone-boundary point k = (0.5, 0, 0), so the electrons' masses may differ from these.", "The remaining notes are on the crystal's structure and ground state.", "Its volume ends 7% smaller than in the measured structure from which it began. The calculation leaves out thermal and zero-point expansion."], "on_the_method": {"known_error": "We have no test on crystals of molecules or on bands as narrow as its electrons' and holes', whose masses depend strongly on the functional, and whose real carriers often hop as small polarons."}}, "run_times": {"this_property": ["r²SCAN+rVV10 single point with band energies, 5 runs (78 atoms, 12 k-points): from 12 s (bands at 1 k-point) to 2.9 min (bands at 320 k-points) on 16 vCPUs (Intel Xeon), summing to 7.6 min.", "BoltzTraP2, band interpolation and Boltzmann transport (78 atoms, 7 bands, 299 irreducible k-points): 2 s on 4 vCPUs (AMD EPYC).", "Together these used 2.0 vCPU-hours."]}}